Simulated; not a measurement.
{"formula": "C11H14N2O2", "space_group": "C2/c", "property": "orbital make-up of the electronic states", "method": {"name": "r²SCAN+rVV10, with Löwdin's projections of the states", "program": "our DFT code", "known_error": "In our tests on 61 crystals, our DFT code and VASP agreed within 0.05 eV on a centre and 1 point on a share nine times in ten, but another choice of orbitals often changes a share by 10 to 60% of itself, and typically moves a centre by 0.1 eV, or by 0.3 for an early metal's d and 0.7 for a metal's p."}, "notes": ["Our DFT code projects the states on free atoms' orbitals, made orthogonal by Löwdin's method, and our own script averages over energy, so counts and shares are approximate.", "A shell's centre is the mean energy of the middle 80% of its filled states, over all its element's atoms, and its marks are the means around their 10% and 90% points. Its count includes its share of the bonds, so a formally empty shell has one too.", "What a shell has below the lowest energy that is counted, as in the 2s bands of N, O and F, is left out, so its count can be short.", "Energies are from the valence-band top, and states are counted down to −12 eV. A shell may have gaps between its marks, so its centre is a mean and needn't be a level. Weight in a distant band can pull a mark far out, and the centre too.", "The shares of the highest filled and the lowest empty state are means over any states that are degenerate with them. Those within 0.3 eV can differ, since a flatter band nearby can outweigh that state.", "The rest of the states lies in shells that aren't named, such as most elements' outer s, or in no orbital, as between the atoms.", "The remaining notes are on the crystal's structure and ground state.", "In a crystal of molecules, the gap in r²SCAN+rVV10 was typically 35 to 45% narrower than by G₀W₀ in our tests."], "values": {"filled_shells": {"C 2p": {"electrons_per_atom": 2.7, "centre_eV": -4.74, "lower_mark_eV": -8.2, "upper_mark_eV": -2.1}, "H 1s": {"electrons_per_atom": 0.7, "centre_eV": -4.83, "lower_mark_eV": -9.0, "upper_mark_eV": -2.5}, "O 2p": {"electrons_per_atom": 4.6, "centre_eV": -3.37, "lower_mark_eV": -6.7, "upper_mark_eV": -0.1}, "N 2p": {"electrons_per_atom": 3.5, "centre_eV": -2.77, "lower_mark_eV": -4.3, "upper_mark_eV": -1.9}}, "shares_within_0.3_eV_of_the_valence_band_top_percent": {"O 2p": 68, "C 2p": 26, "H 1s": 3, "the rest": 3}, "shares_within_0.3_eV_of_the_conduction_band_bottom_percent": {"C 2p": 56, "O 2p": 30, "H 1s": 7, "N 2p": 1, "the rest": 6}, "shares_of_the_highest_filled_state_percent": {"O 2p": 67, "C 2p": 28, "H 1s": 3, "the rest": 2}, "shares_of_the_lowest_empty_state_percent": {"C 2p": 55, "O 2p": 29, "H 1s": 8, "N 2p": 3, "the rest": 6}}, "structure": {"cell": {"a": 12.208, "b": 7.704, "c": 10.559, "beta": 95.6}, "sites": [["C", "4e", 0, 0.0639, 0.25], ["C", "8f", 0.0176, 0.1748, 0.3709], ["C", "8f", 0.1018, 0.0531, 0.74], ["C", "8f", 0.1132, 0.3036, 0.3694], ["C", "8f", 0.1282, 0.1834, 0.8439], ["C", "8f", 0.1277, 0.3965, 0.4891], ["H", "8f", 0.0338, 0.0904, 0.4533], ["H", "8f", 0.0583, 0.2446, 0.1165], ["H", "8f", 0.0543, 0.255, 0.8638], ["H", "8f", 0.1005, 0.3987, 0.2924], ["H", "8f", 0.1584, 0.117, 0.9321], ["H", "8f", 0.1911, 0.2732, 0.8179], ["H", "8f", 0.191, 0.2385, 0.3567], ["O", "8f", 0.1575, 0.0367, 0.6515], ["N", "8f", 0.136, 0.4659, 0.5865]], "relaxed_in": "r²SCAN+rVV10", "starting_structure": "a measured one from the Crystallography Open Database"}, "ground_state": {"method": "r²SCAN+rVV10", "program": "our DFT code", "energy_above_hull_meV_per_atom": 208, "magnetic_order": "none"}, "notes_on_the_results": {"notes": ["The remaining notes are on the crystal's structure and ground state.", "Its volume ends 8% smaller than in the measured structure from which it began. The calculation leaves out thermal and zero-point expansion."]}, "run_times": {"this_property": ["Our DFT code, r²SCAN+rVV10 single point with density of states (58 atoms, 48 k-points, 486-point k-mesh for the density of states): 2.0 min on 16 vCPUs (Intel Xeon)."]}}